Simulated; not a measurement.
{"material": "amorphous SiO₂/largely crystalline HfO₂ with an oxide layer of 50% In and 50% Nb", "family": "dipole layers between amorphous silica and largely crystalline hafnia", "design": {"dopant": "Nb", "codopant": "In", "share": 50}, "added_cations_1e14_per_cm2": {"In": 3.63, "Nb": 3.63}, "method": "Learned potentials made this structure. NEP89 quenched the two films, and PET-MAD relaxed them, and then, with every mass set to 25 u, melted the middle of the stack at 5000 K, held it at 3200 K for 4.5 ps, cooled it to 1400 K in 9 ps and then to 100 K, and relaxed it. r²SCAN at 500 eV (PAW, Γ point, dipole correction) then relaxed it for up to 12 steps, towards 0.12 eV/Å. Atoms tagged 0 stayed where the potentials put them, and those tagged 2 moved as one body. The undoped stacks' and crystalline oxides' values were calculated beforehand in the DFT code, with the same PAW files. A threshold shift is the vacuum step of a blank, which is the same stack with a layer of HfO₂, less this stack's.", "check_against_measurements": "This method missed its check: for six elements, differences between mean shifts were 0.32 V off, where 0.25 was allowed and predicting no change gives 0.44. That supports a large change's direction, and not its size. The other quantities are unchecked. No measured shift was compared for In. No measured shift was compared for Nb.", "limits": "There is no silicon channel, gate metal or fixed charge, and the layer was put at the interface by hand. The potentials have no explicit long-range electrostatics. PET-MAD's energies favour large dipoles more than r²SCAN's do, so it probably exaggerates differences between layers. The slab's free faces can set its gap. The melt's height is fixed by an assumed volume for each oxide, which the added thickness mostly repeats.", "note": "This is one small glass. Its step scatters from glass to glass by 0.6 to 1.2 V, depending on the layer, so only the mean of many is a prediction. A state's shares are as the DFT code divides it among the atoms, and another division would give other shares.", "zero_of_the_shifts": "The blank only adds HfO₂ to HfO₂, which should shift nothing, yet its vacuum step lies 0.26 ± 0.05 V from that of the stack with no layer, for an unknown cause. So the zero of these shifts is unsure by about that much, and those from the blank were mostly more negative than the measured ones. This layer's mean shift is negative from the blank and positive from the stack with no layer, so the calculation doesn't show which way it moves a threshold.", "threshold_shift_of_all_cells_V": {"mean": -0.036, "standard_error": 0.068, "cells": 126, "mean_from_the_stack_with_no_layer": 0.229}, "r2SCAN": {"vacuum_step_hafnia_less_silica_eV": -1.379, "slab_gap_eV": 3.18, "highest_filled_state_shares": {"Si": 0.0, "O": 0.96, "Hf": 0.04, "In": 0.0, "Nb": 0.0}, "lowest_empty_state_shares": {"Si": 0.0, "O": 0.41, "Hf": 0.04, "In": 0.22, "Nb": 0.32}, "threshold_shift_V": -0.247, "largest_force_left_eV_per_angstrom": 0.115, "dopants": {"In": {"effective_coordination_number": 4.39, "oxygen_bond_angstrom": 2.102, "share_of_its_oxygens_on_Si": 0.24, "share_of_its_oxygens_on_Hf": 0.53}, "Nb": {"effective_coordination_number": 5.11, "oxygen_bond_angstrom": 1.94, "share_of_its_oxygens_on_Si": 0.11, "share_of_its_oxygens_on_Hf": 0.63}}, "Si_O_Si_bridges": 43, "oxygens_on_one_Si": 10, "O_O_bonds": 0}, "structure_from_the_learned_potentials": {"cell_angstrom": [10.5, 10.5, 29.0], "elements": "Si Si O O Si O O Si O Si Si Si O O O O Si Si O O O O Si O O O O O Si O Si O O O O O Si O Si O Si O O O O O O O O O Si O Si Si Si Si O Si O O O O O Si Si O O O O O O Si O O O O O O Hf O O O O O Hf O O Hf O Hf O O Hf O O O Hf Hf O Hf Hf O O Hf O O O O Hf Hf O Hf Hf Hf O O O O Hf O O O O O O O Hf O Hf Hf O O Hf O O O O Hf Hf Hf O Hf O O In Nb O O In Nb In O O O O O In Nb O O O O O O O O O Nb", "tags": "100111101110010111010010101001011010100111000111111010001110000100111010112212212112222221111121121222211212222121211112221111112122212121211122111111111111111111111111", "positions_angstrom": [[8.854, 5.204, 14.217], [10.06, 7.42, 6.117], [2.42, 7.739, 7.256], [3.679, 8.065, 9.543], [8.062, 2.353, 11.394], [0.595, 3.418, 9.266], [6.146, 5.638, 9.922], [6.4, 3.985, 6.664], [5.492, 10.134, 10.26], [2.427, 1.398, 11.771], [0.32, 2.959, 15.356], [7.18, 6.887, 5.811], [9.618, 8.591, 7.169], [4.037, 1.118, 11.906], [2.889, 2.609, 8.18], [0.551, 9.295, 9.518], [0.5, 3.476, 10.883], [7.414, 4.698, 9.454], [6.654, 5.325, 5.721], [1.745, 7.857, 11.38], [2.307, 5.9, 5.46], [6.117, 7.909, 5.08], [4.91, 5.134, 10.862], [0.992, 3.598, 6.654], [4.087, 4.17, 9.855], [8.722, 7.001, 5.251], [9.743, 7.481, 11.068], [6.251, 1.048, 8.227], [8.091, 9.01, 7.534], [7.302, 4.894, 14.719], [3.432, 8.661, 8.106], [2.01, 0.623, 10.419], [1.812, 0.794, 13.128], [0.709, 1.144, 8.101], [7.31, 3.407, 10.406], [4.889, 4.062, 7.233], [9.509, 5.898, 11.243], [2.571, 5.163, 7.934], [4.986, 8.916, 5.705], [3.93, 6.336, 11.397], [1.481, 0.041, 9.012], [1.9, 3.234, 14.981], [0.806, 8.001, 5.213], [0.138, 6.085, 6.878], [6.625, 2.439, 6.082], [4.905, 4.34, 19.654], [7.748, 0.968, 10.593], [8.702, 5.511, 12.599], [9.68, 2.648, 11.363], [8.752, 5.486, 9.864], [3.29, 7.742, 11.03], [2.778, 10.134, 8.098], [0.347, 8.641, 11.009], [1.266, 2.675, 7.988], [3.678, 4.028, 8.3], [6.469, 0.862, 6.603], [4.006, 8.868, 12.035], [4.951, 10.271, 11.771], [9.794, 3.898, 14.507], [7.447, 4.266, 7.863], [7.717, 10.283, 6.546], [4.834, 8.659, 7.312], [3.55, 8.438, 5.019], [6.825, 0.209, 9.524], [1.484, 5.181, 6.708], [7.299, 7.582, 7.296], [1.867, 2.906, 11.575], [7.764, 9.482, 9.026], [6.085, 10.176, 12.859], [5.354, 0.035, 5.678], [7.489, 2.366, 12.886], [2.321, 7.546, 5.641], [2.782, 3.09, 18.021], [2.724, 5.963, 18.354], [3.668, 4.406, 23.93], [6.114, 7.901, 23.978], [0.019, 9.083, 18.949], [6.433, 6.149, 22.166], [7.55, 0.901, 22.446], [5.108, 9.496, 18.007], [3.712, 6.146, 21.97], [1.765, 5.832, 16.162], [2.71, 7.91, 20.362], [8.967, 9.648, 21.969], [7.551, 4.4, 22.452], [8.921, 7.901, 23.927], [3.667, 0.902, 23.921], [2.302, 7.898, 22.448], [6.109, 0.896, 23.971], [5.451, 4.606, 14.212], [7.741, 1.014, 20.342], [0.24, 3.332, 16.969], [0.671, 0.107, 17.885], [10.42, 6.204, 18.282], [8.915, 0.903, 23.922], [6.99, 0.507, 16.005], [9.028, 9.855, 19.904], [10.215, 6.148, 23.555], [7.444, 9.75, 18.666], [2.302, 4.4, 22.452], [4.967, 9.647, 23.549], [6.432, 2.651, 22.164], [1.187, 9.649, 22.168], [9.019, 5.937, 19.778], [2.289, 0.838, 16.429], [6.112, 4.396, 23.981], [4.755, 1.322, 16.982], [8.961, 2.654, 21.97], [4.964, 6.147, 23.557], [2.299, 0.901, 22.45], [3.712, 2.657, 21.971], [3.628, 2.658, 19.869], [7.553, 7.898, 22.451], [8.86, 2.644, 19.81], [1.183, 6.148, 22.161], [2.612, 0.886, 20.353], [5.03, 1.117, 19.621], [7.608, 6.041, 18.349], [3.402, 2.653, 16.088], [8.919, 4.406, 23.927], [3.715, 9.646, 21.965], [1.182, 2.649, 22.16], [5.107, 6.523, 17.886], [8.11, 7.838, 20.174], [4.294, 6.329, 14.557], [2.389, 4.344, 20.313], [1.196, 4.513, 18.365], [0.114, 9.256, 16.289], [10.214, 9.648, 23.557], [3.965, 6.281, 19.892], [0.864, 7.897, 23.977], [0.858, 0.901, 23.979], [4.964, 2.649, 23.556], [7.808, 4.393, 20.366], [0.862, 4.397, 23.978], [9.224, 0.542, 17.36], [3.671, 7.9, 23.92], [3.803, 9.619, 19.862], [10.213, 2.65, 23.554], [6.637, 7.881, 18.489], [0.006, 1.386, 14.988], [6.416, 0.917, 18.199], [6.438, 9.648, 22.158], [8.961, 6.151, 21.969], [3.578, 8.259, 14.09], [3.537, 6.238, 16.56], [5.247, 7.921, 20.038], [9.014, 9.792, 14.283], [0.069, 7.162, 16.439], [0.447, 10.204, 13.94], [6.339, 1.207, 14.135], [4.604, 4.471, 16.358], [4.904, 2.687, 14.58], [10.254, 1.131, 19.54], [7.338, 2.744, 18.256], [10.489, 9.75, 12.122], [6.214, 4.533, 18.086], [3.777, 10.116, 16.691], [3.415, 8.088, 16.319], [7.784, 8.236, 16.673], [1.577, 8.754, 14.192], [0.394, 5.042, 11.293], [2.566, 9.709, 18.261], [9.455, 6.497, 14.926], [10.24, 4.153, 19.707], [5.338, 4.488, 12.269], [4.315, 10.013, 14.9], [8.525, 9.826, 16.08]]}, "structure_after_r2SCAN": {"cell_angstrom": [10.5, 10.5, 29.0], "elements": "Si Si O O Si O O Si O Si Si Si O O O O Si Si O O O O Si O O O O O Si O Si O O O O O Si O Si O Si O O O O O O O O O Si O Si Si Si Si O Si O O O O O Si Si O O O O O O Si O O O O O O Hf O O O O O Hf O O Hf O Hf O O Hf O O O Hf Hf O Hf Hf O O Hf O O O O Hf Hf O Hf Hf Hf O O O O Hf O O O O O O O Hf O Hf Hf O O Hf O O O O Hf Hf Hf O Hf O O In Nb O O In Nb In O O O O O In Nb O O O O O O O O O Nb", "tags": "100111101110010111010010101001011010100111000111111010001110000100111010112212212112222221111121121222211212222121211112221111112122212121211122111111111111111111111111", "positions_angstrom": [[8.94, 5.334, 14.274], [10.06, 7.42, 6.117], [2.42, 7.739, 7.256], [3.691, 8.054, 9.53], [8.083, 2.381, 11.37], [0.582, 3.437, 9.243], [6.156, 5.676, 9.84], [6.4, 3.985, 6.664], [5.473, 10.169, 10.175], [2.432, 1.474, 11.754], [0.339, 3.137, 15.556], [7.18, 6.887, 5.811], [9.618, 8.591, 7.169], [4.036, 1.149, 11.896], [2.889, 2.609, 8.18], [0.58, 9.298, 9.531], [0.507, 3.521, 10.858], [7.436, 4.733, 9.437], [6.654, 5.325, 5.721], [1.764, 7.79, 11.356], [2.307, 5.9, 5.46], [6.117, 7.909, 5.08], [4.959, 5.166, 10.82], [0.992, 3.598, 6.654], [4.114, 4.178, 9.849], [8.722, 7.001, 5.251], [9.744, 7.532, 11.097], [6.251, 1.048, 8.227], [8.091, 9.01, 7.534], [7.393, 5.066, 14.788], [3.432, 8.661, 8.106], [2.01, 0.646, 10.434], [1.78, 1.024, 13.169], [0.709, 1.144, 8.101], [7.345, 3.44, 10.382], [4.889, 4.062, 7.233], [9.523, 5.943, 11.254], [2.571, 5.163, 7.934], [4.986, 8.916, 5.705], [3.981, 6.349, 11.381], [1.49, 0.053, 9.02], [1.876, 3.454, 15.098], [0.806, 8.001, 5.213], [0.138, 6.085, 6.878], [6.625, 2.439, 6.082], [5.201, 4.675, 19.509], [7.77, 0.996, 10.563], [8.772, 5.566, 12.645], [9.707, 2.674, 11.359], [8.752, 5.54, 9.882], [3.308, 7.73, 11.017], [2.778, 10.134, 8.098], [0.404, 8.632, 11.019], [1.266, 2.675, 7.988], [3.678, 4.028, 8.3], [6.469, 0.862, 6.603], [3.99, 8.937, 11.954], [4.959, 10.31, 11.679], [9.804, 3.993, 14.639], [7.447, 4.266, 7.863], [7.717, 10.283, 6.546], [4.834, 8.659, 7.312], [3.55, 8.438, 5.019], [6.848, 0.223, 9.508], [1.484, 5.181, 6.708], [7.299, 7.582, 7.296], [1.904, 2.979, 11.509], [7.78, 9.485, 9.028], [6.121, 10.197, 12.735], [5.354, 0.035, 5.678], [7.502, 2.393, 12.852], [2.321, 7.546, 5.641], [2.966, 3.364, 17.952], [2.932, 6.278, 18.189], [3.999, 4.752, 23.791], [6.445, 8.247, 23.839], [0.185, 9.401, 18.675], [6.764, 6.495, 22.027], [7.881, 1.247, 22.307], [5.2, 9.775, 17.981], [4.044, 6.492, 21.831], [2.038, 6.21, 15.901], [2.903, 8.216, 20.203], [9.298, 9.994, 21.83], [7.882, 4.746, 22.313], [9.252, 8.247, 23.788], [3.998, 1.248, 23.782], [2.633, 8.244, 22.309], [6.44, 1.242, 23.832], [5.579, 4.811, 14.147], [8.15, 1.415, 20.208], [0.284, 3.592, 17.154], [0.793, 0.483, 17.599], [10.707, 6.474, 18.146], [9.246, 1.249, 23.783], [7.158, 0.927, 15.833], [9.224, 10.165, 19.691], [10.546, 6.495, 23.416], [7.37, 10.049, 18.896], [2.633, 4.746, 22.313], [5.298, 9.993, 23.41], [6.763, 2.997, 22.025], [1.518, 9.996, 22.029], [9.316, 6.307, 19.661], [2.482, 1.081, 16.242], [6.443, 4.742, 23.842], [4.93, 1.587, 16.887], [9.292, 3.0, 21.831], [5.295, 6.493, 23.418], [2.63, 1.247, 22.311], [4.043, 3.003, 21.832], [3.964, 2.964, 19.738], [7.884, 8.244, 22.312], [9.247, 2.988, 19.617], [1.514, 6.494, 22.022], [2.991, 1.198, 20.228], [5.455, 1.706, 19.431], [7.922, 6.447, 18.2], [3.52, 2.898, 16.003], [9.25, 4.752, 23.788], [4.046, 9.992, 21.826], [1.513, 2.995, 22.021], [5.355, 6.764, 17.775], [8.406, 8.166, 20.07], [4.58, 6.607, 14.441], [2.736, 4.75, 20.19], [1.46, 4.808, 18.395], [0.167, 9.52, 16.064], [10.545, 9.994, 23.418], [4.197, 6.517, 19.744], [1.195, 8.243, 23.838], [1.189, 1.247, 23.84], [5.295, 2.995, 23.418], [8.101, 4.74, 20.172], [1.193, 4.743, 23.839], [9.079, 0.616, 17.541], [4.002, 8.246, 23.781], [3.945, 9.855, 19.73], [10.544, 2.996, 23.416], [6.8, 8.195, 18.433], [0.068, 1.494, 15.47], [6.749, 1.265, 18.028], [6.769, 9.994, 22.019], [9.292, 6.497, 21.83], [3.835, 8.526, 14.049], [3.788, 6.488, 16.431], [5.442, 8.156, 19.956], [9.127, 10.105, 14.118], [0.335, 7.407, 16.285], [0.58, 10.27, 13.96], [6.176, 1.301, 13.992], [4.704, 4.722, 16.203], [4.899, 2.913, 14.44], [10.63, 1.51, 19.265], [7.713, 3.077, 18.058], [10.677, 9.744, 12.153], [6.626, 4.856, 18.053], [3.965, 10.389, 16.62], [3.717, 8.39, 16.221], [7.709, 8.711, 16.545], [1.768, 8.874, 14.18], [0.403, 5.083, 11.266], [2.67, 10.099, 18.134], [9.556, 6.654, 14.93], [10.579, 4.559, 19.794], [5.484, 4.579, 12.211], [4.509, 10.359, 14.78], [8.599, 10.177, 15.918]]}, "run_times": ["melt and quench of 2 cells with the learned potential PET-MAD, 64 runs (168 atoms): 4,223 to 6,777 s each on 4 vCPUs (AMD EPYC).", "r²SCAN relaxation, 127 runs (168 atoms): 143 to 1,041 s each on 16 vCPUs (AMD EPYC, Intel Xeon).", "HSE06 single point, 4 runs (168 atoms): 606 to 761 s each on 16 vCPUs (AMD EPYC, Intel Xeon)."]}